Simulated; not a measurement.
{"formula": "ScBe5", "space_group": "P6/mmm", "property": "shifts of the vibrations at Γ with pressure", "method": {"name": "harmonic modes at Γ, from force constants by perturbation theory in r²SCAN, in cells with 2% less and more volume, with the shape and atoms relaxed", "program": "The DFT code, with our own scripts for the modes and their slopes", "known_error": "In our only test on a metal, Sb, the slope was nearly twice the measured one, while in 14 insulators without moments, half of 62 measured slopes, all under 10 cm⁻¹ per GPa, were met within 0.4."}, "notes": ["A Grüneisen parameter is −d ln ν/d ln V, and a slope is that times the frequency over the bulk modulus, both at zero pressure and 0 K.", "In our tests on 20 non-magnetic metals in r²SCAN, 1.5 times the k-points along each axis changed the highest line's Grüneisen parameter by 3% or less in 18, and by 10 and 14% in the other two.", "In our tests, two codes' Grüneisen parameters differed by up to 0.15 for lines above 170 cm⁻¹, and mostly by up to 0.4 for those from 90 to 150, and none under 90 was compared.", "The k-points can move a metal's low modes far: in our tests a denser mesh raised one by half in one metal, and made a large imaginary one real in another."], "caution": "Some of these results are doubtful; see the notes after them.", "structure": {"cell": {"a": 4.533, "c": 3.508}, "sites": [["Sc", "1a", 0, 0, 0], ["Be", "2c", "1/3", "2/3", 0], ["Be", "3g", 0.5, 0, 0.5]], "relaxed_in": "r²SCAN", "starting_structure": "a calculated one from the Materials Project"}, "values": {"highest_mode_slope_cm-1_per_GPa": 8.5, "highest_mode_gruneisen_parameter": 1.35, "least_gruneisen_parameter_of_modes_from_50_cm-1": 0.76, "modes": [{"frequency_cm-1": 266, "symmetry": "A2u", "allowed_in": "infrared", "gruneisen_parameter": 1.05, "slope_cm-1_per_GPa": 2.5, "kinetic_energy_and_motion": "Be 50%, Sc 50%"}, {"frequency_cm-1": 376, "symmetry": "E1u", "allowed_in": "infrared", "gruneisen_parameter": 1.41, "slope_cm-1_per_GPa": 4.8, "kinetic_energy_and_motion": "Be 55%, Sc 45%"}, {"frequency_cm-1": 416, "symmetry": "B1u", "allowed_in": "neither Raman nor infrared", "gruneisen_parameter": 0.76, "slope_cm-1_per_GPa": 2.8, "kinetic_energy_and_motion": "Be 100%"}, {"frequency_cm-1": 472, "symmetry": "E2g", "allowed_in": "Raman", "gruneisen_parameter": 1.2, "slope_cm-1_per_GPa": 5.1, "kinetic_energy_and_motion": "Be 100%"}, {"frequency_cm-1": 484, "symmetry": "E1u", "allowed_in": "infrared", "gruneisen_parameter": 1.04, "slope_cm-1_per_GPa": 4.5, "kinetic_energy_and_motion": "Be 96%"}, {"frequency_cm-1": 550, "symmetry": "B1g", "allowed_in": "neither Raman nor infrared", "gruneisen_parameter": 1.27, "slope_cm-1_per_GPa": 6.3, "kinetic_energy_and_motion": "Be 100%"}, {"frequency_cm-1": 554, "symmetry": "E2u", "allowed_in": "neither Raman nor infrared", "gruneisen_parameter": 1.19, "slope_cm-1_per_GPa": 5.9, "kinetic_energy_and_motion": "Be 100%"}, {"frequency_cm-1": 611, "symmetry": "E1u", "allowed_in": "infrared", "gruneisen_parameter": 1.18, "slope_cm-1_per_GPa": 6.5, "kinetic_energy_and_motion": "Be 99%"}, {"frequency_cm-1": 622, "symmetry": "B2u", "allowed_in": "neither Raman nor infrared", "gruneisen_parameter": 1.44, "slope_cm-1_per_GPa": 8.1, "kinetic_energy_and_motion": "Be 100%"}, {"frequency_cm-1": 700, "symmetry": "A2u", "allowed_in": "infrared", "gruneisen_parameter": 1.35, "slope_cm-1_per_GPa": 8.5, "kinetic_energy_and_motion": "Be 100%"}], "bulk_modulus_GPa": 111, "percent_change_of_axes_for_1_percent_of_volume": {"a": 0.34, "c": 0.33}}, "ground_state": {"method": "r²SCAN", "program": "dft", "energy_above_hull_meV_per_atom": 0, "magnetic_order": "none"}, "notes_on_the_results": {"notes": ["If it's really a metal, free electrons largely hide the infrared lines.", "A separate calculation of its harmonic spectrum, by frozen waves, found no imaginary mode at its own wavevectors."]}, "run_times": {"this_property": ["r²SCAN relaxation in a fixed cell, 5 runs (6 atoms, 1,694 k-points, 1 step): 10 to 11 s each on 4 vCPUs (Intel Xeon), summing to 52 s.", "r²SCAN DFPT Γ-point phonons with their ground state, 3 runs (6 atoms, 1,694 k-points): 83 s to 1.8 min each on 16 vCPUs (Intel Xeon), summing to 4.8 min.", "Together these used 81 vCPU-minutes."]}}